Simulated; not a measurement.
{"formula": "ZrMo2O8", "space_group": "C2/m", "property": "core-level shift in X-ray photoemission", "of": {"line": "Zr 3d", "reference": "zirconium, in space group 194"}, "method": {"name": "r²SCAN without spin–orbit coupling, with a core electron taken out of one atom in a supercell of 66 atoms, and the valence electrons relaxed (ΔSCF). Our own script subtracts the reference crystal's result", "program": "VASP 6.6.1, with our DFT code and pydefect 0.10.1 for a charged supercell's images", "known_error": "In our tests on 16 lines of oxides with a gap, 11 shifts were 0.4 to 1.5 eV above the measured ones, by 1.1 on average, and the others, which were Ti's and those of the narrow-gap Bi₂O₂Se, were up to 0.8 below them."}, "notes": ["The hole leaves the supercell charged. The screening part includes a correction of +0.49 eV for its periodic images, with the electrons' permittivity of 3.7 to 4.5 that our DFT code gives in r²SCAN.", "Counted from the valence band's top, as the known error's measurements of such crystals are too, a shift tells as much of that top as of the atom's charge. Counted from the Fermi level, as most spectra are, the line would lie higher by up to that top's real distance from the conduction band. The top is r²SCAN's, whose error differs between kinds of state, so a small shift between two crystals with unlike tops may be the functional's.", "A positive shift is a higher binding energy than the reference's. The initial-state part is from the level's depth in the ground state, and the screening part is positive where the hole is screened less well than in the reference. Satellites, vibrations and surfaces are left out.", "The level's depth is from the crystal's own cell, and the screening part from two runs of the supercell with the same settings, with the hole and without. There the hole's atom is a species of its own, and the others may have softer PAW files.", "The reference was calculated at its measured structure.", "The remaining notes are on the crystal's structure and ground state.", "In a wide-gap oxide of Ti, V, Nb, Ta, Mo or W, the gap in r²SCAN+rVV10 is typically 0 to 15% below the measured edge of absorption, by our tests."], "caution": "The crystal's structure or ground state is in some doubt; see the notes after the results.", "structure": {"cell": {"a": 9.713, "b": 6.024, "c": 5.384, "beta": 94.35}, "sites": [["Zr", "2a", 0, 0, 0], ["Mo", "4i", 0.3452, 0, 0.3171], ["O", "4i", 0.1612, 0, 0.2839], ["O", "4i", 0.3882, 0, 0.6324], ["O", "8j", 0.107, 0.2446, 0.8243]], "relaxed_in": "r²SCAN+rVV10", "starting_structure": "a calculated one from the Materials Project"}, "values": {"binding_energy_from_the_valence_band_top_eV": 179.63, "binding_energy_shift_eV": 0.83, "initial_state_part_eV": -1.3, "screening_part_eV": 2.13, "counted_from": "the valence band's top", "reference_counted_from": "the Fermi level"}, "ground_state": {"method": "r²SCAN+rVV10", "program": "our DFT code", "energy_above_hull_meV_per_atom": 26, "magnetic_order": "none"}, "notes_on_the_results": {"notes": ["The remaining notes are on the crystal's structure and ground state.", "The crystal's relaxation moved far from the starting structure.", "The crystal lies 26 meV per atom above another structure of this formula, a measured one (COD 1540280) in space group C2/c."]}, "run_times": {"this_property": ["Our DFT code, r²SCAN DFPT permittivity and Born charges with their ground state (11 atoms, 72 k-points, 288-point k-mesh for the field's response in a reduced basis): 72 s on 16 vCPUs (AMD EPYC).", "pydefect, image-charge correction: 1 s on 4 vCPUs (Intel Xeon).", "Its runs, timed or not, include those on its reference."]}}